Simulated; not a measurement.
{"formula": "LaYRu2Zn", "space_group": "Imm2", "property": "relaxed structure and formation energy", "method": {"name": "r²SCAN", "program": "dft", "known_error": "On alloys and other crystals with few anions or none in our tests, it missed measured formation enthalpies by 0.05 eV per atom and volumes by 1.5% on average. Its competing phases and elements may have used any of our builds. Put on one zero, their energies agreed within 0.13 meV per atom in nine of ten, but about one magnetic run in fifty ended in another state."}, "notes": ["The hull is built from a list of measured and predicted phases of these elements, in the same method. Most of those were relaxed by a learned potential and then loosely by DFT, which in a few left the potential's cell as it was.", "In our tests the cohesive energies of 22 transition metals missed by 0.4 eV per atom on average, and a compound carries its elements' errors in proportion.", "The states at the Fermi level are averaged over about 0.1 eV.", "Our list of phases has no other structure of this formula, so none was compared."], "structure": {"cell": {"a": 4.326, "b": 5.707, "c": 8.359}, "sites": [["La", "2a", 0, 0, 0], ["Y", "2a", 0, 0, 0.4199], ["Ru", "4d", 0, 0.2704, 0.72], ["Zn", "2b", 0, 0.5, 0.2065]], "relaxed_in": "r²SCAN", "before_relaxation": {"source": "a calculated one from the Open Quantum Materials Database", "space_group": "Imm2", "cell": {"a": 4.338, "b": 5.742, "c": 8.4}, "sites": [["La", "2a", 0, 0, 0], ["Y", "2a", 0, 0, 0.4179], ["Ru", "4d", 0, 0.2717, 0.7169], ["Zn", "2b", 0, 0.5, 0.2054]]}}, "values": {"formation_energy_eV_per_atom": -0.305, "energy_above_hull_meV_per_atom": 66, "cohesive_energy_eV_per_atom": 4.73, "band_gap_eV": 0.0, "states_at_fermi_level_per_eV_per_atom": 0.53, "unenhanced_sommerfeld_coefficient_mJ_per_K2_per_mol_of_atoms": 1.25, "density_g_per_cm3": 7.97, "volume_Å3_per_atom": 20.64, "magnetic_order": "none", "dimensions_of_bonding": 3, "is_polar": true, "nearest_neighbours_Å": {"Ru–Ru": 2.62, "Ru–Zn": 2.66, "La–Ru": 2.8, "Y–Ru": 2.94}, "neighbours": {"La": "6 Ru (2 at 2.80 and 4 at 3.13 Å), 4 Zn (2 at 3.27 and 2 at 3.34 Å) and 5 Y (1 at 3.51 and 4 at 3.64 Å)", "Y": "6 Ru (2 at 2.94 and 4 at 3.03 Å), 4 Zn (2 at 3.23 and 2 at 3.37 Å) and 5 La (1 at 3.51 and 4 at 3.64 Å)", "Ru": "2 Ru at 2.62 and 3.09 Å, 2 Zn at 2.66 Å, 3 La (1 at 2.80 and 2 at 3.13 Å) and 3 Y (1 at 2.94 and 2 at 3.03 Å)", "Zn": "4 Ru at 2.66 Å, 4 Y (2 at 3.23 and 2 at 3.37 Å) and 4 La (2 at 3.27 and 2 at 3.34 Å)"}, "lowest_mixture_of_other_formulas": [{"formula": "La5Ru3Zn2", "space_group": "I2_13", "share_of_atoms": 0.4, "formation_energy_eV_per_atom": -0.392, "structure_is_by_analogy": true}, {"formula": "YRu2", "space_group": "P6_3/mmc", "share_of_atoms": 0.351, "formation_energy_eV_per_atom": -0.314, "structure_is_from": "the Materials Project"}, {"formula": "Y2RuZn4", "space_group": "P4/nmm", "share_of_atoms": 0.194, "formation_energy_eV_per_atom": -0.427, "structure_is_by_analogy": true}, {"formula": "Y3Ru2Zn", "space_group": "P4/mmm", "share_of_atoms": 0.055, "formation_energy_eV_per_atom": -0.371, "structure_is_from": "OQMD"}], "energy_above_that_mixture_meV_per_atom": 66}, "notes_on_the_results": {"notes": ["DFT reaches this structure both by itself and after a learned potential has taken the relaxation's first steps. No distortion of lower symmetry was looked for, except any that an order of spins or orbitals brings, so the crystal may be unstable against one.", "The formation energy is relative to double hcp La, hcp Y (ferromagnetic in r²SCAN, unlike the real metal; the moments lower that metal by about 40 meV per Y atom), hcp Ru and hcp Zn.", "No lower state came from starting with parallel or opposed spins."]}, "run_times": {"relaxation_and_ground_state": ["The learned potential PET-MAD, first guess at the structure, which DFT may not use (5 atoms): 17 s on 4 vCPUs (AMD EPYC).", "r²SCAN single point, 9 runs: from 9 s (5 atoms, 360 k-points, light settings) to 46 s (10 atoms, 180 k-points, spin-polarised, light settings) on 4 vCPUs (AMD EPYC), summing to 3.0 min.", "r²SCAN single point, 3 runs (10 atoms, 180 k-points, spin-polarised, light settings): 17 to 22 s each on 16 vCPUs (AMD EPYC), summing to 57 s.", "r²SCAN relaxation, 2 runs (5 atoms, 432 k-points, spin-polarised, 10 steps): 20 to 28 s each on 16 vCPUs (AMD EPYC).", "r²SCAN relaxation, 2 runs (5 atoms): 8 s (144 k-points, 4 steps) and 17 s (432 k-points, 2 steps) on 4 vCPUs (AMD EPYC).", "r²SCAN single point with band energies (5 atoms, 576 k-points, bands at 348 k-points): 25 s on 4 vCPUs (AMD EPYC).", "Together these used 44 vCPU-minutes."]}}